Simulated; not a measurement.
{"formula": "V2GeC", "space_group": "P6_3/mmc", "property": "the elastic constants, and the bulk, shear and Young's moduli", "method": {"name": "small strains, starting from the crystal as relaxed in LDA", "program": "our DFT code", "run_in": "LDA", "as_run": ["Our DFT code strained the relaxed crystal, in LDA."], "in_general": "The cell is strained slightly along each independent direction, its atoms are relaxed, and the elastic constants are read from the stresses, in the ground state's own method and magnetic order. The moduli are Hill's means for a dense polycrystal at 0 K. They say how a perfect crystal gives at first, and nothing of when it yields or breaks. Our DFT code, VASP or ABINIT gives the forces and stresses, and our own scripts fit the constants to them. Outside our DFT code they also relax the atoms, and they correct VASP's stress for its cutoff."}, "notes": ["Our DFT code strained the relaxed crystal, in LDA."], "structure": {"cell": {"a": 2.949, "c": 11.95}, "sites": [["V", "4f", "1/3", "2/3", 0.5886], ["Ge", "2c", "1/3", "2/3", 0.25], ["C", "2a", 0, 0, 0]], "relaxed_in": "LDA", "starting_structure": "a calculated one from the Materials Project"}, "values": {"bulk_modulus_in_GPa": 211, "shear_modulus_in_GPa": 116, "Young's_modulus_in_GPa": 294}, "notes_on_the_results": {"notes": ["Elastic constants in GPa (atoms relaxed under strains of about 2%, x along a and y in the plane of a and b): C₁₁ = 328, C₁₂ = 142, C₁₃ = 159, C₃₃ = 321, C₄₄ = 173.", "A polycrystal, by Hill's mean: bulk modulus 211 GPa, shear modulus 116 GPa, Young's modulus 294 GPa, Poisson's ratio 0.27."]}, "run_times": {"this_calculation": ["Our DFT code, LDA relaxation in a fixed cell for the elastic constants, 4 runs (8 atoms, 3,174 k-points): from 9 s (4 steps) to 81 s (5 steps) on 16 vCPUs, summing to 2.4 min."]}}